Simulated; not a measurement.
{"formula": "GaAl3P4", "space_group": "P-43m", "property": "point defect", "of": {"defect": "O on P's site"}, "method": {"name": "HSE06 supercell at one k-point, with the atoms relaxed from where r²SCAN left them after a search in PBEsol, and corrected for its size, with r²SCAN's changes of energy in a larger supercell of 96 atoms", "program": "VASP 6.6.1, with our DFT code for the band gap and the permittivities, and pydefect 0.10.1 for the correction", "known_error": "Twenty donors' levels were 0.13 eV from measured ones on average, but the eight deeper than 0.1 eV were 0.3 off and the worst 1.2; those tests had no larger supercell and no relaxation in the hybrid."}, "notes": ["Charges from +1 to −1 were calculated, in a supercell of 48 atoms whose images lie 9.5 Å apart. There, at one mean-value k-point, away from Γ, VASP relaxed nine defect structures with PBEsol, and then, with r²SCAN, the best at each charge that the defect held. A relaxation stops, often at its first step in the second functional, once it is predicted to gain under 4 meV more in the first or 8 meV in the second, and that gain is counted. One that runs out of steps may have up to 50 meV left. The size correction (after Kumagai and Oba) uses a static permittivity of 10.0.", "Only the nearest neighbours are listed, so longer bonds may be left out.", "The remaining notes are on the crystal's structure and ground state.", "The gap in r²SCAN is typically 20 to 30% too narrow, by our tests."], "caution": "Some of these results are doubtful; see the notes after them.", "structure": {"cell": {"a": 5.474}, "sites": [["Ga", "1a", 0, 0, 0], ["Al", "3c", 0, 0.5, 0.5], ["P", "4e", 0.2502, 0.2502, 0.2502]], "relaxed_in": "r²SCAN", "starting_structure": "an ordered model of a disordered alloy, made by putting other elements into a structure from the Materials Project or the Crystallography Open Database and relaxing it with the learned potential PET-OMat"}, "values": {"host_band_gap_eV": 2.31, "stable_charges": [1, 0, -1], "transition_levels": [{"charges": "+1/0", "above_valence_band_eV": 1.69, "below_conduction_band_eV": 0.62}, {"charges": "0/-1", "above_valence_band_eV": 1.84, "below_conduction_band_eV": 0.47}], "capture_of_a_carrier": {"charge_before": 0, "captures": "hole", "zero_phonon_line_eV": 1.69, "relaxation_energy_eV": 0.55, "mean_phonon_energy_meV": 33, "huang_rhys_factor": 16.6, "classical_barrier_to_nonradiative_capture_eV": 0.59, "emission_peak_if_radiative_eV": 1.14, "emission_width_at_300_K_eV": 0.42}}, "ground_state": {"method": "r²SCAN", "program": "our DFT code", "energy_above_hull_meV_per_atom": 3, "magnetic_order": "none"}, "notes_on_the_results": {"notes": ["VASP then relaxed the perfect cell and four of the defect's structures in HSE06, on the same lattice. The perfect cell's atoms hardly moved. The valence-band top is the perfect cell's highest level, moved by r²SCAN's step from its k-point to the true top, and the gap of 2.3 eV is HSE06's by our DFT code.", "With r²SCAN, VASP also relaxed the states that are stable or nearly so in a larger supercell, of 96 atoms whose images lie 13.4 Å apart, and corrected them likewise. That changed their energies by +0.04 eV at +1, −0.02 eV at 0 and −0.01 eV at −1. HSE06 wasn't run in that cell, and its energies at those charges are given the same changes.", "As the Fermi level rises through the gap, the defect's charge goes from +1 to 0, then −1. (+1/0) lies 1.69 eV above the valence-band top and 0.62 eV below the conduction-band bottom. (0/−1) lies 1.84 eV above the valence-band top and 0.47 eV below the conduction-band bottom.", "Counting from the valence-band top, the study from r²SCAN's energies, in the same gap, has (+1/0) at 1.46 eV; (0/−1) unsettled at 2.01 eV. That study's energy at a charge of 0 isn't plain r²SCAN's, whose self-interaction tends to spread a carrier. The trapped electron's energy is taken from its orbital, as calculated in the same structure without that carrier. Not all of that study's levels are settled.", "At a charge of +1, it has 3 Al at 1.93 Å, where P had 1 Ga at 2.37 Å and 3 Al at 2.37 Å, and lies 0.5 Å off the site. At a charge of 0, with one unpaired electron and 55% of the atoms' spin on one Ga, it has 3 Al at 1.91 Å, where P had 1 Ga at 2.37 Å and 3 Al at 2.37 Å, and lies 0.6 Å off the site. At a charge of −1, it has 3 Al at 1.85 to 1.96 Å, where P had 1 Ga at 2.37 Å and 3 Al at 2.37 Å, and lies 0.8 Å off the site, and one Al atom has moved 0.7 Å towards the defect's site.", "The defect's own relaxation in HSE06 gained 0.01 eV at +1, 0.00 eV at 0 and 0.01 eV at −1. With self-interaction taken out, the study in r²SCAN traps an electron 0.86 eV from the conduction-band bottom, at a charge of 0. Methods can differ by half an eV or more on such a carrier, even on one structure.", "At a charge of 0 the defect can capture a hole from the valence-band top, which frees 1.69 eV. The atoms then move, by 3.6 amu^½ Å in mass-weighted distance, and give 0.55 eV to phonons, so the emission peaks at 1.14 eV. Of that relaxation, 0.05 eV is the correction for the cell's size, mostly for the ions' polarisation beyond it. The motion and its forces are only those within the cell. By the forces that set off that motion, the phonons' mean energy is 33 meV, and so the Huang–Rhys factor is 17. That makes the band 0.32 eV wide at half its height in the cold, and 0.42 eV at 300 K. The two states' parabolas cross 0.59 eV up, which is the classical barrier to capture without light. Any error in HSE06's gap passes into these energies. Stiff modes rule the phonons' mean energy, so the Huang–Rhys factor is a lower bound. In our one test, HSE06 put the emission of C in GaN 0.6 eV too low.", "The charge 0 is stable by only 0.08 eV, which is within this method's error, so it may not be stable at all."]}, "run_times": {"this_property": ["Our DFT code, r²SCAN single point (8 atoms, 54 k-points): 3 s on 4 vCPUs (AMD EPYC 9R45).", "Our DFT code, HSE06 single point with band energies (8 atoms, 54 k-points, bands at 1 k-point): 11 s on 16 vCPUs (AMD EPYC).", "Our DFT code, r²SCAN single point with band energies (8 atoms, 108 k-points, bands at 4 k-points): 4 s on 4 vCPUs (AMD EPYC).", "Our DFT code, r²SCAN DFPT Γ-point phonons, permittivity and Born charges with their ground state (8 atoms, 5×5×5 k-mesh, 5×5×5 k-mesh for the density and further k-points of its own for the field's response): 39 s on 4 vCPUs (Intel Xeon 6975P-C).", "pydefect, finite-size charge corrections, 18 runs: 2 to 3 s each on 4 vCPUs, summing to 38 s.", "Its runs, timed or not, include those on the perfect crystal, and the semilocal search for the defect's structures."]}}